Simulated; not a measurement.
{"formula": "LaInIrO6", "space_group": "P-31c", "property": "altermagnetism and spin splitting", "method": {"name": "r²SCAN", "program": "dft", "known_error": "Its classing of a given order agreed with a second analysis for all 137 antiferromagnets in our tests, so it is as sure as the calculated order and structure."}, "notes": ["These values belong to the calculated collinear order, which may well not be the real one, and another order would have others.", "The values leave out spin–orbit coupling.", "The remaining notes are on the crystal's structure and ground state.", "The magnetic orders were compared without spin–orbit coupling, which is strong on Ir, and can change which is lowest.", "r²SCAN can choose the wrong magnetic order, or give one to a crystal that really has none."], "caution": "The crystal's structure or ground state is in some doubt; see the notes after the results.", "values": {"is_altermagnet": false, "largest_spin_moment_within_a_sphere_μB": 1.13}, "structure": {"cell": {"a": 5.408, "c": 10.142}, "sites": [["La", "2b", 0, 0, 0], ["In", "2c", "1/3", "2/3", 0.25], ["Ir", "2d", "2/3", "1/3", 0.25], ["O", "12i", 0.0323, 0.3807, 0.6421]], "relaxed_in": "r²SCAN", "starting_structure": "a calculated one from the Alexandria database"}, "ground_state": {"method": "r²SCAN", "program": "dft", "energy_above_hull_meV_per_atom": 42, "magnetic_order": "antiferromagnetic", "kind_of_order_is_decided_in_this_method": false}, "notes_on_the_results": {"notes": ["In the calculated order, spins are opposed in 2/3 of the Ir–Ir pairs at 5.41 Å and in 1/3 at 5.96 Å. The real crystal's pattern can be another.", "It isn't an altermagnet, since a translation takes one spin's atoms to the other's, which makes the two spins' bands the same at every k-point. None of the orders that were searched is one.", "The remaining notes are on the crystal's structure and ground state.", "The magnetic order is undecided, since the states that were compared may fill their orbitals differently.", "Without a U, the gap in r²SCAN of a compound with moments on an open d shell can be several times too narrow."]}}